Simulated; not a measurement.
{"film": "NiSi", "face": "NiSi(111)", "precursor": "Ni(PF3)4", "co_reactants": ["SiCl4", "H2"], "about": "A calculated cycle of thermal atomic layer deposition (ALD), in growth on one face of the film itself, so it says nothing of nucleation on another material. Its values are calculated, and use a measurement only where they say so. The precursor and the process may never have been tried, and volatility wasn't calculated. * marks an adsorbed species, (g) a gas and (s) a solid. Formulas show which atoms are joined, and no multiple bonds.", "caveat": "In rev-vdW-DF2's tests of this slab with Cl, CO and an adatom, a finer k-mesh than the energies' moved an energy of adsorption by up to 0.01 eV (0.8%), a wider cell (where the site was the same) by 0.009 eV (0.7%), and more held layers by 0.03 eV (2.3%), where the percentages are of those energies' mean size.", "series": ["Thermal ALD on NiSi(111) with SiCl4 and then H2, in which the metal's precursor changes", "Thermal ALD on NiSi(111) from Ni(PF3)4, in which the co-reactant changes", "Thermal ALD from Ni(PF3)4 and SiCl4 and then H2, in which the film or its face changes"], "conditions": "Ni(PF3)4 at 10 Pa for 2 s, then SiCl4 at 100 Pa for 10 s, then H2 at 100 Pa for 10 s, each followed by 5 s in vacuum.", "method": {"slab": "The slab was cut from the crystal at rev-vdW-DF2's lattice (a = 5.156, b = 3.364, c = 5.600 Å), and is 8.2 Å thick, with its lowest 57% of atoms held and Ni and Si outermost. In rev-vdW-DF2 it had the lowest surface energy, by only 1 to 3%, of 39 endings of 9 low-index faces that aren't polar, each in its smallest cell, at chemical potentials midway between those of the film's equilibria with its two neighbouring solids.", "dft": "Plane-wave PAW DFT in our DFT code. Each adsorbed fragment and each step was calculated alone on a slab about 11 to 14 Å wide. Learned potentials proposed poses and paths, and rev-vdW-DF2 gave the structures and the adsorbates' harmonic vibrations. r²SCAN+rVV10, optB88-vdW and RPBE are single points on those. optB88-vdW is close kin to rev-vdW-DF2, so their agreement shows little. RPBE has no dispersion, and can leave a molecule unbound on those structures, which acts as a false barrier to its landing, so its kinetics means little for bulky precursors.", "network": "The steps were listed by rule: the loss of each ligand, the scissions of small fragments, chosen transfers of H and of ligands, and the ways to volatile products. A step outside that list may be faster. A metal complex or silane that any of our cycles doses is taken only in the pose in which it lands, even where a step makes it on the face. Some have a form that is lower by 0.2 to about 2 eV, so such a step can be far too slow.", "rates": "Harmonic transition-state theory, on the adsorbates' own modes less a saddle's lowest, with those under 50 cm⁻¹ raised to that, and ideal gases with their full entropy. There's no tunnelling, and equivalent paths count once. Diffusion and a molecule's landing in its adsorbed state are assumed to have no barrier. An atom joins or leaves a solid, with no barrier, as a bare adatom. On a flat face a lone one usually lies well above the solid, so the last ligand may leave more easily at a real step or island. A metal atom can also do so with one of the face's O, as at a kink, and in a further run with one halogen. Either can give etching, which may or may not be real. Where DFT's layers of a compound film's own elements, or of Al or Zn, gather into islands, atoms also pass straight between those and the solids, which can speed etching as well as growth, though a step's values are a lone adatom's. Other atoms first have to leave theirs.", "simulation": "Our own mean-field rate equations, with 15 sites a nm² and nothing fitted to measurements, ran from the clean face for up to 100 cycles. Residues can go on building up for thousands, so even a growth that isn't marked as still changing may later fall, or stop. By-products never return, one with a metal, Si or B but no C or H leaves no faster than its vapour pressure in that functional allows (where it isn't also a reactant, and the calculated solids and 100 Pa of O2 can make it up; RPBE's is often many powers of ten above the others', and can give false etching), and the face keeps its structure. In a cycle, residues stay on top and block the face, and a solid that their chemical potentials favour is only noted. The precursor was also run by itself, on the steps that all its cycles on this face share, and once more with its metal's carbides, nitrides, oxides and phosphides free to grow and one atomic layer of the film within reach. Any carbon of its own can also become graphite, with no barrier, in a third such run, and in no other. In those three its own O, and its N except on a nitride, are crowded as its other fragments are. No other solid has a surface of its own, so the model can miss the growth of an oxide that ends a real window. The cycles ended sooner only where they repeated exactly, or were very slow to integrate. Any others are marked as still changing if their deposit varied by over 5% plus 0.005 atoms a nm² in the last 30, unless they swing. A swing's mean can depend on the time steps. The metal and each calculated compound of the film's two elements can grow, with no barrier to nucleation or to mixing, though a bare metal atom reaches a compound only through its pure solid, and one atomic layer of the earlier film can react in each cycle, or in the whole of a reactant's run by itself. Many windows rest on that depth. Si or B that nothing takes up stays adsorbed, so its dose limits itself by assumption. Bare foreign adatoms that are under 1e-20 a site name no solid, unless the face also holds islands of them, or bare carbon chains.", "crowding": "A fragment's binding weakens as in DFT's layers of it, or of one with the same two or more atoms other than H, and steeply beyond the densest, which a small cell can make too sharp for a large ligand. Any other, and NH3, is raised by the layer's spreading pressure times its van der Waals footprint, and if it's volatile by at most its binding. Any attraction in DFT's layers is left out, unless single atoms gather into islands. A gas with a calculated vapour pressure counts as volatile above 1e-4 Pa, a sharp switch that can itself start or stop the growth. Only this cycle's own layers lend their curves, so another cycle on this face may crowd the same fragment differently. A molecule that may lie on top of the layer takes almost no room, so one that evaporates slowly can pile up past a layer. A metal complex's saddle is raised as its reactants are, and any other by the mean of its two sides. There are no hydrogen bonds between unlike species, so NH3 and H2O are hindered too much. In 5678 of our rev-vdW-DF2 calculations of a fragment or a saddle in a layer of another, made after this rule was chosen, the mean rise was 0.52 eV, and 0.80 eV by this rule, whose mean error was 0.50 eV (77% of the rises' mean size). 40% of those layers were of O, CO, Cl or F, and 75% on pure metals. A full layer can jam, since a step's products need their whole size in it, which can give a false lack of growth. Growth can be very sensitive to those sizes: making one residue 7% smaller cut one cycle's a hundredfold, and giving fragments that differ only in H their own sizes, in place of one, moved some onsets by over 200 K, in several functionals alike. The model also assumes that H crowds only H, that bare metal atoms crowd only each other, that a co-reactant's own O, N, halogen, Si, B, Al or Zn species crowd only each other (but for O beside a halide or oxide precursor), and that all the rest crowd each other. In DFT's layers those groups do crowd each other. The assumption stands in for a real layer's defects and for reactions on top of it, so the groups' amounts can add up to more than a real face holds. One further run has a single group."}, "checks_against_measurements": ["This model missed our pass mark against published processes (70% of each outcome right, and temperatures within 50 K, better than guessing their median and 75% in order). So did an earlier version, whose cases guided its changes. It ran at its own doses, on flat faces, and is fitted to no case, but wasn't built blind to any. Growth counted, self-limited or not, at any temperature that the paper tried, unless one foreign solid stayed favoured. The figures are rev-vdW-DF2's. Its new cases are too few for a pass. Of 6 processes that grew the metal, it grew it in 3, but all of those are just old cases with one more dose. In 6 that grew an oxide or a nitride, it grew no metal, but nothing else either. For 7 precursors, its temperatures of decomposition were a mean 219 K from the published ones (42% of the absolute temperature; +162 K with its sign), or 120 K (23%; +40 K) if their carbon can become graphite, against 85 K for guessing their median. Many of the published ones are only upper bounds, and one is disputed. On the old cases, which are no test of the changes, it grew the metal in 19 of the 24 that did (RPBE in 4, and rev-vdW-DF2 in 2 if every adsorbate crowds every other), and wrongly in 3 of the 11 that didn't. It was off by 78 K (16%; +58 K) in 18 lowest reported temperatures of growth, against 47 K for guessing, and by 267 K (50%; +255 K) in 8 of decomposition, or 126 K (24%; +37 K) with graphite, against 86 K. Temperatures outside 50 to 650 °C count as those ends, and without graphite 9 of the 15 precursors didn't decompose below 650 °C. Most of the processes that grew the metal burn the ligands of Ru, Rh or Ir, and none confirms the model's growth from a chloride, or of a silicide or an aluminide.", "Against the tabulated enthalpies of 26 whole reactions of 12 precursors (halides, carbonyls and RuO₄), for each molecule of precursor, the mean absolute error was 1.57 eV (47% of the mean size) in rev-vdW-DF2, 1.59 (47%) in r²SCAN+rVV10, 1.94 (57%) in optB88-vdW and 1.76 (52%) in RPBE. Every one was too far uphill in every method, so the methods' spread doesn't show this error. VASP repeated three of them in all but RPBE, and was a further 0.05 to 0.36 eV uphill (2% to 13% of the error). In rev-vdW-DF2, 93 differences between them of over 0.3 eV (5.1 on average) were 15% off, and 95% had the right sign. So rev-vdW-DF2 missed our pass mark (0.5 eV and 15%). For 3 that burn two precursors' ligands, the mean absolute error was 5.53 eV (8.9% of the mean size) in rev-vdW-DF2, 4.46 (7.1%) in r²SCAN+rVV10, 5.67 (9.1%) in optB88-vdW and 4.88 (7.8%) in RPBE. So rev-vdW-DF2 missed our pass mark (the same).", "Against 15 barriers of small molecules on Ru, Rh, Ir and NiAl, derived from measurements (three are those of functionals that match molecular beams, one of them RPBE), the mean absolute error was 0.41 eV (46% of the mean size) in rev-vdW-DF2, 0.50 (55%) in r²SCAN+rVV10, 0.35 (39%) in optB88-vdW and 0.16 (18%) in RPBE. On average rev-vdW-DF2 put the 7 from the gas 0.56 eV (77%) too low, the 5 splittings on the surface 0.29 eV (31%) too low and the 3 recombinations 0.28 eV (22%) too high. In rev-vdW-DF2, 29 differences between them of over 0.2 eV (0.87 on average) were 58% off, and 86% had the right sign. So rev-vdW-DF2 missed our pass mark (0.2 eV and 25%, with differences under 50% off and 85% right in sign). RPBE met it. Trends between faces are barely tested. No measured case had a halogen, a precursor or a large ligand, or was on Mo or a silicide.", "Against 9 binding energies of H, O and small molecules on Ru, Rh and Ir, derived from measurements, the mean absolute error was 0.33 eV (29% of the mean size) in rev-vdW-DF2, 0.49 (43%) in r²SCAN+rVV10, 0.33 (29%) in optB88-vdW and 0.29 (25%) in RPBE. In rev-vdW-DF2, all of them were too strong. RPBE's error is mostly that of NH₃ and two alkanes, which it binds too weakly or not at all. In rev-vdW-DF2, 7 differences between them of over 0.2 eV (0.61 on average) were 25% off, and 100% had the right sign. So rev-vdW-DF2 missed our pass mark (0.2 eV and 25%, with differences under 50% off and 85% right in sign). Trends between faces are barely tested. No measured case had a halogen, a precursor or a large ligand, or was on Mo or a compound."], "this_network": {"fragments": 55, "steps": {"with a saddle": 61, "with no saddle on their lowest proposed path": 4, "with an estimated top": 2, "dropped, since a fragment of theirs falls apart by itself": 2}, "layers": 11}, "how_steps_are_given": "Each functional's list is the reaction energy and the barrier (electronic, in eV), and log10 of the rate constant per second at 200, 300 and 400 °C. All are for the bare face, and count from reactants that lie apart, so crowding changes them. A rate is the constant times each reactant's coverage, and a landing's is for one site at its dose's pressure. The bonds and the prefactor are rev-vdW-DF2's, and the prefactor goes with the electronic barrier at 300 °C. The lists of fastest steps rank only scissions, chosen transfers and desorption, and not additions or most other reverse steps, which may be faster.", "cycle": {"simulation": "rev-vdW-DF2's at 400 °C", "outcome": "no growth of NiSi", "route": "A closed route for one unit of film, which doesn't run at any useful rate. It's pieced together from the commonest steps in any of that simulation's cycles, with a preference for taking up a co-reactant and for ordinary by-products.", "net": {"reaction": "Ni(PF3)4(g) + SiCl4(g) + 2 H2(g) → NiSi(s) + 4 PF3(g) + 4 HCl(g)", "electronic energy, and free energy at 200, 300 and 400 °C with each gas at 1 bar, in eV": {"rev-vdW-DF2": [3.85, 0.5, -0.14, -0.78], "r²SCAN+rVV10": [4.82, 1.47, 0.82, 0.19], "optB88-vdW": [4.12, 0.77, 0.12, -0.51], "RPBE": [3.27, -0.08, -0.73, -1.36]}, "agreement": "The functionals disagree on the sign at 300 °C, where they differ by up to 1.55 eV, or 343% of its mean size.", "by_other_methods": {"about": "Enthalpy at 298 K, partly from measurement. The gases and the solid's free atoms are in each method, in Gaussians, with rev-vdW-DF2's vibrations. The atoms condense by their elements' measured enthalpies of sublimation (CRC Handbook, 2000), and a compound forms from its elements in rev-vdW-DF2. It has no spin–orbit coupling, whose lowering of a heavy atom would put deposition further downhill. No rate or simulation uses it. Against the tabulated enthalpies of 12 reductions of gaseous halides and oxides by H₂, the mean absolute error was 0.46 eV (20% of the mean size) in ωB97M-V, 0.55 (23%) in ωB97M(2) and 0.35 (15%) in CCSD(T). So ωB97M-V missed our pass mark (0.5 eV and 15%). On the 26 reactions by which the slabs' methods were checked, the mean absolute error was 0.72 eV (21% of the mean size) in ωB97M-V, 0.85 (25%) in ωB97M(2) and 0.32 (9.4%) in CCSD(T). On the 3 that burn ligands, the mean absolute error was 1.68 eV (2.7% of the mean size) in ωB97M-V, 1.68 (2.7%) in ωB97M(2) and 0.32 (2.1%) in CCSD(T) (on the 1 that gave a value). No scored case had Rh or Ir. The double hybrid ωB97M(2) can break down on Ni and Co complexes: it gives 4.0 eV for Ni(CO)4 → Ni + 4 CO, over twice CCSD(T)'s 1.9. No scored case had Co.", "enthalpy_at_25_°C_eV": {"CCSD(T)": 3.71, "ωB97M-V": 3.05, "ωB97M(2)": 5.67}}}, "doses": [{"dose": "Ni(PF3)4", "sum": "12/19 NiSi(s) + Ni(PF3)4(g) → 1/19 Ni31Si12(s) + 4 PF3(g)", "steps": [{"step": "Ni(PF3)4(g) → Ni(PF3)4*", "rev-vdW-DF2": [-0.53, 0.0, 3.6, 3.6, 3.4], "r²SCAN+rVV10": [-0.63, 0.0, 3.6, 3.6, 3.5], "optB88-vdW": [-0.73, 0.0, 3.6, 3.6, 3.5], "RPBE": [0.25, 0.25, -3.7, -3.0, -2.5]}, {"step": "Ni(PF3)4* → Ni(PF3)3* + PF3*", "rev-vdW-DF2": [-1.17, 0.93, 1.8, 3.5, 4.6], "r²SCAN+rVV10": [-1.38, 0.93, 1.8, 3.5, 4.7], "optB88-vdW": [-1.05, 0.91, 1.9, 3.6, 4.8], "RPBE": [-0.45, 1.56, -5.0, -2.1, -0.1], "bonds_at_the_saddle": "Ni–P 2.29 Å", "log10_prefactor": 11.6}, {"step": "Ni(PF3)3* → Ni(PF3)2* + PF3*", "rev-vdW-DF2": [-0.6, 0.45, 7.2, 8.1, 8.7], "r²SCAN+rVV10": [-0.86, 0.4, 7.8, 8.6, 9.1], "optB88-vdW": [-0.46, 0.52, 6.5, 7.5, 8.2], "RPBE": [-0.45, 0.71, 4.5, 5.8, 6.7], "bonds_at_the_saddle": "Ni–P 3.79 Å", "log10_prefactor": 12.1}, {"step": "Ni(PF3)2* → Ni(PF3)* + PF3*", "rev-vdW-DF2": [-0.47, 0.39, 8.8, 9.5, 10.0], "r²SCAN+rVV10": [-0.45, 0.61, 6.5, 7.6, 8.4], "optB88-vdW": [-0.41, 0.38, 9.0, 9.7, 10.2], "RPBE": [-0.53, 0.44, 8.3, 9.1, 9.6], "bonds_at_the_saddle": "Ni–P 2.54 Å", "log10_prefactor": 13.0}, {"step": "Ni(PF3)* → Ni* + PF3*", "rev-vdW-DF2": [0.82, 0.94, 2.6, 4.3, 5.6], "r²SCAN+rVV10": [0.88, 1.02, 1.7, 3.6, 4.9], "optB88-vdW": [0.83, 0.95, 2.4, 4.2, 5.4], "RPBE": [0.87, 1.04, 1.5, 3.4, 4.8], "bonds_at_the_saddle": "Ni–P 2.26 Å", "log10_prefactor": 12.6}, {"step": "PF3* → PF3(g)", "times": "4", "rev-vdW-DF2": [0.84, 0.84, 8.5, 9.8, 10.7], "r²SCAN+rVV10": [1.15, 1.15, 5.2, 7.1, 8.4], "optB88-vdW": [0.81, 0.81, 8.8, 10.1, 10.9], "RPBE": [0.3, 0.3, 13.0, 13.1, 13.1], "log10_prefactor": 17.2}, {"step": "Ni* → Ni(s)", "reaction_energy_eV": {"rev-vdW-DF2": 0.51, "r²SCAN+rVV10": 0.51, "optB88-vdW": 0.49, "RPBE": 0.59}}, {"step": "31/19 NiSi(s) → 1/19 Ni31Si12(s) + Si*", "times": "0.3871", "reaction_energy_eV": {"rev-vdW-DF2": 0.06, "r²SCAN+rVV10": -0.1, "optB88-vdW": 0.1, "RPBE": 0.0}}, {"step": "2 Ni(s) + Si* → Ni2Si(s)", "times": "1/2", "reaction_energy_eV": {"rev-vdW-DF2": -1.13, "r²SCAN+rVV10": -1.0, "optB88-vdW": -1.07, "RPBE": -1.07}}, {"step": "31/7 Ni2Si(s) → 2/7 Ni31Si12(s) + Si*", "times": "0.1129", "reaction_energy_eV": {"rev-vdW-DF2": 0.77, "r²SCAN+rVV10": 0.72, "optB88-vdW": 0.7, "RPBE": 0.71}}]}, {"dose": "SiCl4", "sum": "1/19 Ni31Si12(s) + SiCl4(g) → 31/19 NiSi(s) + 4 Cl*", "steps": [{"step": "SiCl4(g) → SiCl4*", "rev-vdW-DF2": [-0.41, 0.0, 4.8, 4.8, 4.7], "r²SCAN+rVV10": [-0.44, 0.0, 4.8, 4.8, 4.7], "optB88-vdW": [-0.52, 0.0, 4.8, 4.8, 4.7], "RPBE": [0.24, 0.24, -1.1, -0.4, 0.2]}, {"step": "SiCl4* → SiCl3* + Cl*", "rev-vdW-DF2": [-1.53, 0.52, 6.9, 7.8, 8.5], "r²SCAN+rVV10": [-1.67, 0.6, 6.0, 7.1, 7.9], "optB88-vdW": [-1.53, 0.55, 6.6, 7.6, 8.3], "RPBE": [-1.28, 0.81, 3.9, 5.3, 6.4], "bonds_at_the_saddle": "Si–Cl 2.13 Å", "log10_prefactor": 12.4}, {"step": "SiCl3* → SiCl2* + Cl*", "rev-vdW-DF2": [-0.62, 0.15, 11.2, 11.5, 11.7], "r²SCAN+rVV10": [-0.7, 0.17, 11.0, 11.3, 11.5], "optB88-vdW": [-0.57, 0.21, 10.6, 10.9, 11.2], "RPBE": [-0.58, 0.31, 9.5, 10.1, 10.5], "bonds_at_the_saddle": "Si–Cl 2.98 Å", "log10_prefactor": 12.8}, {"step": "SiCl2* → SiCl* + Cl*", "rev-vdW-DF2": [-0.84, 0.35, 8.6, 9.2, 9.7], "r²SCAN+rVV10": [-1.06, 0.34, 8.7, 9.3, 9.8], "optB88-vdW": [-0.74, 0.46, 7.4, 8.3, 8.9], "RPBE": [-0.78, 0.54, 6.5, 7.6, 8.2], "bonds_at_the_saddle": "Cl–Si 2.42 Å", "log10_prefactor": 12.3}, {"step": "SiCl* → Cl* + Si*", "rev-vdW-DF2": [-0.37, 0.65, 5.4, 6.6, 7.4], "r²SCAN+rVV10": [-0.43, 0.63, 5.6, 6.8, 7.6], "optB88-vdW": [-0.37, 0.72, 4.6, 5.9, 6.9], "RPBE": [-0.32, 0.76, 4.2, 5.6, 6.6], "bonds_at_the_saddle": "Si–Cl 2.78 Å", "log10_prefactor": 12.3}, {"step": "1/19 Ni31Si12(s) + Si* → 31/19 NiSi(s)", "reaction_energy_eV": {"rev-vdW-DF2": -0.06, "r²SCAN+rVV10": 0.1, "optB88-vdW": -0.1, "RPBE": 0.0}}]}, {"dose": "H2", "sum": "2 H2(g) + 4 Cl* → 4 HCl(g)", "steps": [{"step": "H2(g) → H2*", "times": "2", "rev-vdW-DF2": [-0.07, 0.0, 5.8, 5.7, 5.7], "r²SCAN+rVV10": [-0.06, 0.0, 5.8, 5.7, 5.7], "optB88-vdW": [-0.08, 0.0, 5.8, 5.7, 5.7], "RPBE": [0.02, 0.02, 5.8, 5.7, 5.7]}, {"step": "H2* → 2 H*", "times": "2", "rev-vdW-DF2": [-1.15, 0.18, 7.8, 8.0, 8.2], "r²SCAN+rVV10": [-1.43, 0.09, 8.8, 8.9, 8.9], "optB88-vdW": [-1.15, 0.25, 7.1, 7.5, 7.7], "RPBE": [-1.08, 0.28, 6.8, 7.2, 7.5], "bonds_at_the_saddle": "H–H 0.88 Å", "log10_prefactor": 9.6}, {"step": "Cl* + H* → HCl*", "times": "4", "rev-vdW-DF2": [1.89, 1.94, -7.1, -3.6, -1.1], "r²SCAN+rVV10": [2.16, 2.17, -9.5, -5.6, -2.8], "optB88-vdW": [1.92, 2.02, -7.9, -4.3, -1.7], "RPBE": [1.82, 1.96, -7.3, -3.7, -1.2], "bonds_at_the_saddle": "Cl–H 1.40 Å", "log10_prefactor": 13.5}, {"step": "HCl* → HCl(g)", "times": "4", "rev-vdW-DF2": [0.28, 0.28, 11.5, 11.9, 12.1], "r²SCAN+rVV10": [0.29, 0.29, 11.3, 11.7, 12.0], "optB88-vdW": [0.31, 0.31, 11.2, 11.6, 11.9], "RPBE": [-0.04, 0.0, 13.0, 13.1, 13.1], "log10_prefactor": 14.3}]}]}, "competing_reactions": {"fastest_steps_of_each_reactant_and_ligand": {"Ni(PF3)4*": [{"step": "Ni(PF3)4* → Ni(PF3)4(g)", "rev-vdW-DF2": [0.53, 0.53, 12.0, 12.8, 13.1], "r²SCAN+rVV10": [0.63, 0.63, 10.9, 11.9, 12.5], "optB88-vdW": [0.73, 0.73, 9.8, 11.0, 11.8], "RPBE": [-0.25, 0.0, 13.0, 13.1, 13.1], "log10_prefactor": 17.4}, {"step": "Ni(PF3)4* → Ni(PF3)3* + PF3*", "values": "as above"}], "SiCl4*": [{"step": "SiCl4* → SiCl4(g)", "rev-vdW-DF2": [0.41, 0.41, 12.0, 12.5, 12.9], "r²SCAN+rVV10": [0.44, 0.44, 11.7, 12.3, 12.7], "optB88-vdW": [0.52, 0.52, 10.8, 11.5, 12.0], "RPBE": [-0.24, 0.0, 13.0, 13.1, 13.1], "log10_prefactor": 16.1}, {"step": "SiCl4* → SiCl3* + Cl*", "values": "as above"}], "H2*": [{"step": "H2* → H2(g)", "rev-vdW-DF2": [0.07, 0.07, 10.9, 10.9, 10.8], "r²SCAN+rVV10": [0.06, 0.06, 11.0, 11.0, 10.9], "optB88-vdW": [0.08, 0.08, 10.7, 10.7, 10.7], "RPBE": [-0.02, 0.0, 11.8, 11.6, 11.4], "log10_prefactor": 11.5}, {"step": "H2* → 2 H*", "values": "as above"}], "PF3*": [{"step": "PF3* → PF3(g)", "values": "as above"}, {"step": "PF3* → PF2* + F*", "rev-vdW-DF2": [-1.1, 0.68, 5.7, 6.9, 7.8], "r²SCAN+rVV10": [-1.18, 0.76, 4.9, 6.2, 7.2], "optB88-vdW": [-1.13, 0.7, 5.5, 6.8, 7.7], "RPBE": [-1.11, 0.76, 4.9, 6.3, 7.2], "bonds_at_the_saddle": "P–F 1.96 Å", "log10_prefactor": 12.9}]}, "the_precursor_alone": {"about": "One dose and purge of the precursor on the clean face at 400 °C, in rev-vdW-DF2's simulation.", "gases_given_off_less_taken_up_per_nm2": {}, "left_on_each_nm2": {"Si*": 2.6, "Ni*": 1.2}}, "by_thermodynamics": {"about": "Each reactant's most favourable overall reaction by itself or with the film, whatever its rate, among the calculated solids and this network's gases, by rev-vdW-DF2's free energy at 300 °C.", "Ni(PF3)4": {"reaction": "3 NiSi(s) + Ni(PF3)4(g) → 2/3 Ni5P4(s) + 2/3 NiP2(s) + 3 SiF4(g)", "electronic energy, and free energy at 200, 300 and 400 °C with each gas at 1 bar, in eV": {"rev-vdW-DF2": [-8.94, -10.24, -10.48, -10.72], "r²SCAN+rVV10": [-9.4, -10.7, -10.94, -11.18], "optB88-vdW": [-9.22, -10.51, -10.76, -10.99], "RPBE": [-8.33, -9.62, -9.87, -10.1]}, "agreement": "The functionals agree on the sign at 300 °C, where they differ by up to 1.07 eV, or 10% of its mean size."}, "SiCl4": "none", "H2": "none"}, "decomposition_in_the_gas": {"method": "Single points in Gaussian bases in our DFT code, on PBE0-D3(BJ) structures, for the single steps that a search with the learned potential OrbMol-v2 found likeliest. Saddles have transition-state theory's rates, and bonds that break without one a ceiling, from rejoining at every collision. The rates are for 10 Pa of the vapour in 100 Pa of N2, and are forward ones alone, so less is lost where the products rejoin. Surfaces, chains and routes of several steps aren't counted, and can be far faster. Against 5 measured rates of silanes' and aluminium alkyls' eliminations at high pressure, the rates were off by a mean factor of 18.1 in ωB97M-V, 19.8 in PBE0-D3(BJ) and 86.0 in r²SCAN-D4. As free-energy barriers, in ωB97M-V, 8 differences between them of over 0.2 eV (0.68 on average) were 29% off, and 100% had the right sign. So ωB97M-V missed our pass mark (tenfold, with differences under 50% off and 85% right in sign). No transition metal's rate was checked, nor the slowing at low pressure. These rates aren't in the simulation.", "Ni(PF3)4": {"fastest_at_400_°C": "Ni(PF3)4 → Ni(PF3)3 + PF3", "log10 of a ceiling on the calculated channels' forward rate per second at 200, 300 and 400 °C": {"ωB97M-V": [4.4, 6.3, 6.7], "PBE0-D3(BJ)": [3.4, 6.0, 6.6], "r²SCAN-D4": [0.8, 4.1, 6.1], "ωB97M(2)": [-0.8, 2.8, 5.3], "CCSD(T)": [2.4, 5.4, 6.5]}}, "SiCl4": {"fastest_at_400_°C": "SiCl4 → SiCl3 + Cl", "log10 of a ceiling on the calculated channels' forward rate per second at 200, 300 and 400 °C": {"ωB97M-V": [-33.7, -25.2, -19.3], "PBE0-D3(BJ)": [-31.8, -23.6, -18.0], "r²SCAN-D4": [-31.6, -23.5, -17.9], "ωB97M(2)": [-33.3, -24.9, -19.1], "CCSD(T)": [-32.7, -24.4, -18.6]}}, "H2": {"fastest_at_400_°C": "H2 → 2 H", "log10 of a ceiling on the calculated channels' forward rate per second at 200, 300 and 400 °C": {"ωB97M-V": [-39.8, -31.6, -25.8], "PBE0-D3(BJ)": [-38.0, -30.1, -24.5], "r²SCAN-D4": [-39.4, -31.3, -25.6], "ωB97M(2)": [-39.8, -31.6, -25.8], "CCSD(T)": [-40.2, -31.9, -26.1]}}}}, "simulated_growth": {"about": "Simulated every 25 °C. Growth is the metal's atoms a nm² in the last cycle, and counts from 0.15. It's unlimited, as in chemical vapour deposition, if it's over 30 or if a dose of the precursor by itself still deposits over a quarter as much after 200 to 1,900 s of it, on the shared steps, which lack any traps or routes that this cycle's add. That deposit may then still be changing, by tenfold or more. What one reactant deposits otherwise is named at about that share, and etching is a net loss of the metal. Such rates assume an endless supply of gas. Self-limited growth needn't be saturated, since the cycle may clear the residues that stop a reactant by itself. A window is where growth is self-limited, the metal's share of the deposit is within 9 at.% of the film's, the precursor doesn't go on depositing with its residues, and no foreign solid is named. One is named only if it's favoured at the end of every dose (in unlimited growth, of the precursor's), among the elements and the incomplete set of compounds, nearly all binary, that were calculated. The face also has to hold over one atom a nm² of each of its foreign elements, even if only in whole ligands, so a solid may be favoured within a window too. Of several, the one that gains most for each of its atoms is named, though another may be more stable. All four functionals put every checked deposition from a halide, a carbonyl or RuO4 too far uphill, by about half of its enthalpy's mean size, so a lack of growth, or etching, may be false even where they agree.", "rev-vdW-DF2": {"outcomes": {"50 to 650 °C": "no growth of NiSi"}, "°C": [100, 150, 200, 250, 300, 350, 400], "Ni in a cycle": [0, 0, 0, 0, 0, 0, 0], "Si in a cycle": [0, 0.0065, 0.0076, 0, 0, 0.0059, 0], "Ni from the precursor alone": [0, 0, 0, 0, 0, 0, 0], "still_changing_in_the_last_cycle": "250, 350 to 400 and 525 °C", "at_400_°C_where_the_cycles_give_no_growth": {"left_on_each_nm2": {"Si*": 2.6}, "most_limiting_step": "Ni(PF3)4* → Ni(PF3)3* + PF3*, in the dose and purge of Ni(PF3)4. Its barrier on the bare face is 0.93 eV. Made ten times faster both ways, it raises the growth a few cycles later from 0.00072 to 0.0025, the most of 12 tried that pile up no residue. Over the last 20 of 200 more cycles the mean growth is 0.0023 with that haste, and 0.00025 without."}}, "r²SCAN+rVV10": {"outcomes": {"50 to 650 °C": "no growth of NiSi"}, "°C": [100, 150, 200, 250, 300, 350, 400], "Ni in a cycle": [0, 0, 0, 0, 0, 0, 0], "Si in a cycle": [0, 0, 0, 0, 0, 0, 0], "Ni from the precursor alone": [0, 0, 0, 0, 0, 0, 0], "still_changing_in_the_last_cycle": "650 °C", "at_400_°C_where_the_cycles_give_no_growth": {"left_on_each_nm2": {"Si*": 2.6, "Ni*": 0.56, "F*": 0.086}, "most_limiting_step": "Ni(PF3)4* → Ni(PF3)3* + PF3*, in the dose and purge of Ni(PF3)4. Its barrier on the bare face is 0.93 eV. Made ten times faster both ways, it raises the growth a few cycles later from 0.0013 to 0.011, the most of 14 tried that pile up no residue. Over the last 20 of 200 more cycles the mean growth is 0.0042 with that haste, and 0.0011 without."}}, "optB88-vdW": {"outcomes": {"50 to 650 °C": "no growth of NiSi"}, "°C": [100, 150, 200, 250, 300, 350, 400], "Ni in a cycle": [0, 0, 0, 0, 0, 0.008, 0.01], "Si in a cycle": [0, 0, 0, 0, 0, 0.0082, 0.01], "Ni from the precursor alone": [0, 0, 0, 0, 0, 0.0054, 0.008], "at_400_°C_where_the_cycles_give_no_growth": {"left_on_each_nm2": {"Si*": 2.6, "Ni*": 0.14, "Cl*": 0.069}, "most_limiting_step": "Ni(PF3)4* → Ni(PF3)3* + PF3*, in the dose and purge of Ni(PF3)4. Its barrier on the bare face is 0.91 eV. Made ten times faster both ways, it raises the growth a few cycles later from 0.01 to 0.077, the most of 10 tried that pile up no residue. Over the last 20 of 200 more cycles the mean growth is 0.093 with that haste, and 0.01 without."}}, "RPBE": {"outcomes": {"50 to 650 °C": "no growth of NiSi"}, "°C": [100, 150, 200, 250, 300, 350, 400], "Ni in a cycle": [0, 0, 0, 0, 0, 0, 0], "Si in a cycle": [0, 0, 0, 0, 0, 0, 0], "Ni from the precursor alone": [0, 0, 0, 0, 0, 0, 0], "at_400_°C_where_the_cycles_give_no_growth": {"left_on_each_nm2": {"Si*": 2.6, "Ni*": 2.1}}}, "rev-vdW-DF2, if every adsorbate crowds every other": {"50 to 650 °C": "no growth of NiSi"}, "rev-vdW-DF2, if a metal atom can join or leave the film with one halogen, as at a kink": {"50 to 650 °C": "no growth of NiSi"}}, "one_simulated_cycle": {"about": "Cycle 100 of rev-vdW-DF2's simulation at 400 °C, on each nm². Only the largest amounts are given.", "doses": [{"dose": "Ni(PF3)4", "gases_given_off_less_taken_up": {}, "left_after_its_purge": {"Si*": 2.6}, "change_in_solids": {}}, {"dose": "SiCl4", "gases_given_off_less_taken_up": {}, "left_after_its_purge": {"Si*": 2.6}, "change_in_solids": {}}, {"dose": "H2", "gases_given_off_less_taken_up": {"HCl(g)": 0.013, "H2(g)": -0.0064}, "left_after_its_purge": {"Si*": 2.6}, "change_in_solids": {}}]}, "simulated_window_up_to_400_°C": {"rev-vdW-DF2": "none", "r²SCAN+rVV10": "none", "optB88-vdW": "none", "RPBE": "none", "agreement": "No functional has one.", "rev-vdW-DF2, if every adsorbate crowds every other": "none", "rev-vdW-DF2, if a metal atom can join or leave the film with one halogen, as at a kink": "none"}}